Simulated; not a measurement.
{"formula": "LaCuOS", "space_group": "P4/nmm", "property": "relaxed structure and ground state", "method": {"name": "vdW-DF2", "program": "VASP 6.6.1", "in_general": "The crystal is relaxed with density functional theory in VASP, a plane-wave PAW code, using vdW-DF2, a nonlocal van der Waals functional, with spin. DFT starts from a learned potential's guess (PET-MAD or PET-OMat) where that lies near the starting structure, and from the starting structure too where the guess goes far. A few collinear magnetic orders are tried wherever a moment survives, and the relaxation keeps the starting symmetry unless such an order lowers it. All this is at 0 K, for perfectly ordered crystals, without zero-point energy, spin–orbit coupling or a Hubbard U. VASP gives the energies, forces and stresses, and our own optimiser moves the atoms and the cell, with the stress corrected for the finite cutoff."}, "values": {"volume_Å3_per_atom": 18.63, "density_g_per_cm3": 5.58, "formation_energy_eV_per_atom": -2.23, "band_gap_eV": 1.51, "least_direct_gap_eV": 1.51, "magnetic_order": "none"}, "structure": {"origin_choice": 2, "cell": {"a": 4.107, "c": 8.839}, "sites": [["La", "2c", 0.25, 0.25, 0.3559], ["Cu", "2a", 0.75, 0.25, 0], ["O", "2b", 0.75, 0.25, 0.5], ["S", "2c", 0.25, 0.25, 0.8347]], "relaxed_in": "vdW-DF2", "starting_structure": "a measured one from the Crystallography Open Database", "before_relaxation": {"space_group": "P4/nmm", "origin_choice": 2, "cell": {"a": 3.996, "c": 8.517}, "sites": [["La", "2c", 0.25, 0.25, 0.3522], ["Cu", "2a", 0.75, 0.25, 0], ["O", "2b", 0.75, 0.25, 0.5], ["S", "2c", 0.25, 0.25, 0.839]]}}, "measured": ["Measured at an unlisted temperature: a = 3.996 Å and c = 8.517 Å (Ueda and Hosono, Thin Solid Films 411, 115, 2002; COD 1532334). The relaxed volume is 9.6% larger. In the measured cell, the relaxed fractional coordinates put every atom within 0.04 Å of its measured place."], "notes_on_the_results": {"notes": ["Relaxed LaCuOS: space group P4/nmm, 8 atoms in the primitive cell, 18.63 Å³ per atom, 5.58 g/cm³", "Neighbours: La has 4 O at 2.42 Å and 4 S at 3.36 Å. Cu has 4 S at 2.52 Å and 4 Cu at 2.90 Å [CuS₄ tetrahedron]. O has 4 La at 2.42 Å. S has 4 Cu at 2.52 Å and 4 La at 3.36 Å. The shortest La–Cu distance is 3.76 Å and La–La 3.86 Å.", "Formation energy: −2.230 eV per atom, from double hcp La (space group P6_3/mmc), fcc Cu (space group Fm-3m), O₂ molecules and orthorhombic S₈ (space group Fddd).", "Magnetism: no moments survive from a start with parallel spins.", "Band gap (vdW-DF2): 1.51 eV, direct, at Γ."]}, "run_times": {"this_calculation": ["VASP, vdW-DF2 single point, 2 runs (8 atoms): 42 s (75 k-points, spin-polarised, light settings) and 48 s (128 k-points) on 16 vCPUs (Intel Xeon).", "The learned potential PET-OMat, finite-difference Hessian to precondition DFT's relaxation (8 atoms): 11 s on 4 vCPUs (AMD EPYC).", "VASP, vdW-DF2 relaxation (8 atoms, 75 k-points, 3 steps): 84 s on 16 vCPUs (AMD EPYC).", "VASP, vdW-DF2 single point with band energies (8 atoms, 64 k-points, bands at 66 k-points): 75 s on 16 vCPUs (Intel Xeon).", "Together these used 67 vCPU-minutes."]}}